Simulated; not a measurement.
{"formula": "BaNb8O14", "space_group": "Pbam", "property": "pair of antisites", "of": {"defect": "Ba and Nb on each other's sites", "ends_as": "another defect, in which an exchanged atom lies far from the site that it was given", "charge": 0}, "method": {"name": "r²SCAN supercell, relaxed in a fixed cell", "program": "dft", "known_error": "It wasn't checked against measurement; in our tests larger cells changed it by up to 0.52 eV, and may change it by more where the two atoms aren't neighbours or leave their sites."}, "notes": ["Two nearby atoms of unlike elements, from among Ba and Nb, were exchanged in a supercell of 92 atoms that repeats every 11.1 Å, and all atoms were relaxed in the fixed cell.", "Only the neutral defect was calculated, though in a crystal with a gap a charged one may cost less.", "An element's sites are numbered in the order in which the structure lists them."], "caution": "Some of these results are doubtful; see the notes after them.", "structure": {"cell": {"a": 9.379, "b": 10.283, "c": 5.956}, "sites": [["Ba", "2a", 0, 0, 0], ["Nb", "4g", 0.119, 0.3351, 0], ["Nb", "4h", 0.1185, 0.8368, 0.5], ["Nb", "8i", 0.1238, 0.5763, 0.2311], ["O", "2b", 0, 0, 0.5], ["O", "2d", 0, 0.5, 0.5], ["O", "4g", 0.2431, 0.1554, 0], ["O", "4h", 0.2305, 0.6789, 0.5], ["O", "8i", 0.0063, 0.7534, 0.2477], ["O", "8i", 0.2435, 0.9127, 0.2508]], "relaxed_in": "r²SCAN", "starting_structure": "a calculated one from the Materials Project"}, "values": {"energy_to_exchange_two_nearby_atoms_eV": 6.28}, "ground_state": {"method": "r²SCAN", "program": "dft", "energy_above_hull_meV_per_atom": 0, "magnetic_order": "none"}, "notes_on_the_results": {"notes": ["The cheapest pair is Ba–Nb2 (3.59 Å), whose exchange takes 6.28 eV.", "The exchanged Nb ends 1.5 Å and the exchanged Ba ends 1.1 Å from the site that it was given, so the energy is that of what the swap turns into, and not of a plain pair of antisites. The distances that shorten by 0.4 Å or more, to under 3.6 Å, are 1 Nb–O from 2.98 to 1.71 Å, 2 Nb–O from 2.96 to 2.06 Å, 1 Ba–Nb from 4.03 to 3.39 Å, 2 Nb–O from 2.83 to 2.09 Å, 1 Nb–Nb from 3.87 to 2.96 Å, 2 Nb–Nb from 3.61 to 2.98 Å and 13 more, which may include new bonds. In all, 1 Nb, 1 Ba and 1 O move by 1.1 to 2.8 Å.", "The crystal's gap in r²SCAN is 0.33 eV, and the swap leaves 2.0 electrons in it, about 0.2 eV above the valence band.", "A learned potential (PET-OMat) gave DFT its first guess. It also pushed the atoms around this pair to look for other minima, and the lowest that it reached in that way led DFT to the form that counts. Further pairs were relaxed only with that potential, which can't rule out Ba–Nb3 (3.87 Å), Ba–Nb1 (3.62 Å) and Ba–Nb1 (3.96 Å).", "The remaining notes are on the crystal's structure and ground state.", "In r²SCAN, a gap as narrow as this crystal's is often half the real one, or less."]}, "run_times": {"this_property": ["The learned potential PET-OMat, relaxations of a supercell with an antisite pair (92 atoms, 4 defect positions): 2.1 min on 16 vCPUs (AMD EPYC).", "r²SCAN relaxation in a fixed cell, 2 runs (92 atoms, 2×2×2 k-mesh): 62 s (7 steps) and 88 s (11 steps) on 16 vCPUs (AMD EPYC).", "r²SCAN single point, 3 runs (92 atoms): from 78 s (2×2×2 k-mesh, spin-polarised) to 2.1 min (32 k-points) on 16 vCPUs (AMD EPYC), summing to 4.7 min.", "r²SCAN single point (46 atoms, 16 k-points): 33 s on 4 vCPUs (AMD EPYC).", "Together these used 2.5 vCPU-hours.", "Its runs, timed or not, include those on the perfect crystal."]}}